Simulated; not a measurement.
{"material": "amorphous Zr₅₅Al₄₅ oxide", "family": "amorphous high-κ oxides", "design": {"base": "Zr", "second": "Al", "second_percent": 45, "third": null, "third_percent": 0, "fourth": null, "fourth_percent": 0, "nitrogen": 0}, "nominal_atomic_percent": {"Al": 16.22, "O": 63.96, "Zr": 19.82}, "method": "One cell of this glass, which learned potentials quenched from the melt and DFT then relaxed. One cell's values scatter about the glass's. Springs kept the hot anions from pairing. So fast a quench leaves more disorder than a real glass has, and the composition may really crystallise or unmix. VASP then calculated the cells in r²SCAN+rVV10 at one k-point, without spin. A cell counts as relaxed if no force is over 0.15 eV/Å. A learned potential proposes how the ions follow a strain or a field, and directions in which it slides are pinned. That can leave one cell's modulus a fifth too high. The moduli are Voigt's averages, an upper bound. Neighbours are counted within 1.32 times the cation's usual distance to its three nearest anions, and their means are over the cations. The mean bond length averages each kind of bond's median. The formation energy is from the elements' crystals and molecules, whose runs had their own cutoff and k-meshes, with no correction. The electrons' responses are plain r²SCAN's. The spectrum is of independent electrons on a finer mesh, with the empty bands raised by HSE06's shift. Tauc's line is fitted where α is 30,000 to 200,000 per cm, and no gap is given where it ends well below the cells' lowest transitions. The index is at 633 nm, from ε∞ in a finite field, with that spectrum's dispersion.", "check_against_measurements": {"summary": "Against measurements on dense films and bulk glasses of oxides and oxynitrides, this method's mean error, and its root-mean-square error in a change, were: density 1% low and 5% (45 cases); Young's modulus 18% low and 21% (29 cases); index 1% high and 3% (34 cases); dielectric constant κ 3% low and 37% (76 cases); Tauc gap 13% low and 23% (31 cases, and 1 with no value). Over amorphous materials of all sorts, they were 1% high and 2% for 50 bond lengths, and 1% high and 13% for 53 coordination numbers. No formation energy or thermal conductivity was compared.", "properties": {"density": {"bar": "met", "least_change_taken_as_resolved": "12%"}, "Young's modulus": {"bar": "missed, with an error in a change of 21% (23% among films), against a bar of 11% and 64% for predicting no change", "least_change_taken_as_resolved": "26%"}, "refractive index": {"bar": "missed, with an error in a change of 4.1% among films, against a bar of 3.5% and 19% for predicting no change", "least_change_taken_as_resolved": "7%"}, "dielectric constant κ": {"bar": "missed, with an error in a change of 37% (45% among films), against a bar of 15% and 90% for predicting no change", "least_change_taken_as_resolved": "57%"}, "Tauc gap": {"bar": "missed, with an error in a change of 23%, against a bar of 9% and 39% for predicting no change", "least_change_taken_as_resolved": "26%"}, "mean bond length": {"bar": "missed, with an error in a change of 2.7% among films, against a bar of 2% and 22% for predicting no change", "least_change_taken_as_resolved": "4%"}, "mean coordination number": {"bar": "missed, with an error in a change of 13% (15% among films), against a bar of 10% and 69% for predicting no change", "least_change_taken_as_resolved": "17%"}}}, "known_limit": "In the comparison with measurements, five of nine films with much La or Zr had a calculated κ of 1.6 to 1.8 times the measured one, though two of LaLuO₃ had a third too little. So a rise in κ that comes from adding either may not be real.", "atoms_in_the_cell": {"Al": 16, "O": 62, "Zr": 19}, "density_g_per_cm3": 4.466, "youngs_modulus_gpa": 133.578, "mean_coordination": 5.543, "mean_bond_length_angstrom": 2.008, "formation_energy_ev_per_atom": -3.454, "bulk_modulus_gpa": 130.275, "shear_modulus_gpa": 50.251, "failures": [], "structure_from_the_learned_potential": {"cubic_cell_side_angstrom": 10.557, "positions_angstrom": {"Al": [[3.115, 7.488, 5.472], [7.492, 0.673, 2.946], [9.049, 3.063, 9.311], [8.502, 2.114, 5.693], [3.854, 3.183, 8.571], [0.428, 9.178, 5.827], [3.928, 6.941, 1.133], [1.61, 2.833, 3.073], [9.939, 0.09, 8.386], [7.928, 5.327, 4.649], [0.758, 2.845, 7.273], [6.444, 6.344, 2.036], [4.65, 9.254, 6.433], [2.541, 0.397, 4.607], [10.165, 0.64, 3.744], [9.728, 0.375, 0.802]], "O": [[1.026, 0.565, 0.709], [9.419, 8.736, 5.131], [5.145, 7.591, 2.289], [7.079, 1.783, 6.703], [0.051, 7.056, 2.895], [6.89, 5.831, 6.291], [3.131, 1.774, 9.503], [6.748, 8.461, 9.356], [5.656, 3.063, 8.827], [5.37, 2.63, 1.428], [2.288, 8.009, 1.253], [2.436, 2.637, 1.55], [4.145, 7.319, 9.948], [6.425, 9.163, 6.377], [4.188, 4.665, 7.424], [2.931, 5.827, 5.208], [0.415, 4.361, 1.102], [0.174, 3.71, 8.859], [8.396, 4.162, 8.014], [1.549, 4.37, 3.809], [10.534, 2.178, 2.973], [9.881, 2.169, 0.331], [10.136, 6.614, 10.256], [10.073, 2.023, 6.374], [8.749, 7.12, 8.159], [2.6, 2.579, 7.169], [8.567, 0.903, 4.392], [9.497, 6.111, 5.983], [7.178, 9.45, 3.091], [7.914, 7.258, 1.402], [2.484, 2.106, 4.42], [0.851, 10.503, 4.724], [7.931, 0.539, 1.164], [1.394, 7.794, 5.35], [6.171, 0.481, 9.747], [9.873, 10.024, 2.434], [6.814, 5.015, 3.154], [5.134, 3.247, 5.544], [8.037, 3.722, 0.137], [4.617, 9.898, 1.107], [0.841, 4.473, 6.425], [2.868, 9.672, 9.623], [5.793, 0.948, 3.55], [0.748, 1.339, 8.632], [1.422, 6.383, 8.294], [4.772, 10.257, 7.926], [3.209, 10.386, 6.102], [3.803, 7.769, 7.111], [0.75, 9.78, 7.442], [2.765, 5.68, 1.56], [3.106, 10.283, 3.104], [9.44, 4.862, 3.637], [3.067, 4.307, 9.785], [5.296, 5.556, 0.933], [4.351, 8.535, 4.758], [9.669, 9.697, 10.021], [4.138, 3.955, 3.314], [8.559, 1.381, 8.879], [7.671, 3.604, 5.177], [7.716, 7.104, 4.293], [7.671, 2.49, 2.55], [8.656, 9.714, 7.512]], "Zr": [[6.976, 0.208, 7.865], [0.587, 5.787, 4.75], [6.807, 2.051, 0.249], [4.985, 9.31, 9.761], [1.314, 2.568, 10.391], [0.859, 6.352, 1.217], [7.958, 7.798, 6.347], [2.524, 9.948, 1.118], [6.488, 3.967, 7.08], [5.919, 3.108, 3.631], [3.319, 6.23, 8.436], [8.58, 7.965, 10.004], [5.119, 9.514, 3.113], [3.96, 4.045, 1.198], [8.853, 8.242, 3.128], [10.13, 5.588, 7.926], [3.218, 3.875, 5.382], [9.24, 3.647, 1.984], [2.528, 0.336, 8.068]]}}, "structure_relaxed_by_dft": {"cubic_cell_side_angstrom": 10.549, "positions_angstrom": {"Al": [[3.111, 7.476, 5.48], [7.484, 0.718, 2.955], [9.062, 3.069, 9.33], [8.505, 2.129, 5.67], [3.856, 3.143, 8.577], [0.416, 9.155, 5.816], [3.932, 6.92, 1.153], [1.594, 2.865, 3.053], [9.901, 0.107, 8.372], [7.959, 5.356, 4.652], [0.762, 2.836, 7.27], [6.448, 6.349, 2.058], [4.632, 9.269, 6.403], [2.532, 0.407, 4.58], [10.16, 0.636, 3.739], [9.706, 0.411, 0.797]], "O": [[1.023, 0.569, 0.697], [9.405, 8.712, 5.136], [5.141, 7.579, 2.309], [7.07, 1.828, 6.672], [0.06, 7.077, 2.9], [6.859, 5.863, 6.315], [3.137, 1.729, 9.5], [6.693, 8.262, 9.307], [5.662, 2.929, 8.854], [5.44, 2.632, 1.428], [2.304, 7.999, 1.283], [2.457, 2.619, 1.562], [4.102, 7.27, 9.953], [6.404, 9.203, 6.319], [4.286, 4.631, 7.496], [2.969, 5.808, 5.296], [0.443, 4.346, 1.121], [0.183, 3.714, 8.844], [8.377, 4.196, 8.065], [1.569, 4.411, 3.779], [10.53, 2.17, 2.963], [9.902, 2.193, 0.298], [10.109, 6.639, 10.287], [10.065, 2.021, 6.37], [8.822, 7.149, 8.109], [2.61, 2.592, 7.178], [8.573, 0.858, 4.424], [9.43, 6.054, 5.927], [7.173, 9.48, 3.02], [7.9, 7.262, 1.409], [2.431, 2.12, 4.423], [0.855, 10.462, 4.698], [7.932, 0.704, 1.178], [1.384, 7.76, 5.368], [6.258, 0.316, 9.728], [9.842, 10.033, 2.416], [6.791, 5.032, 3.194], [5.13, 3.24, 5.563], [8.013, 3.679, 0.163], [4.623, 9.845, 1.07], [0.818, 4.458, 6.403], [2.861, 9.629, 9.598], [5.783, 0.965, 3.565], [0.739, 1.343, 8.611], [1.423, 6.334, 8.309], [4.766, 10.257, 7.908], [3.201, 10.407, 6.083], [3.795, 7.791, 7.121], [0.72, 9.769, 7.432], [2.778, 5.653, 1.555], [3.121, 10.316, 3.073], [9.431, 4.886, 3.59], [3.066, 4.253, 9.791], [5.309, 5.55, 0.949], [4.317, 8.536, 4.742], [9.609, 9.731, 10.007], [4.135, 3.946, 3.319], [8.525, 1.417, 8.85], [7.691, 3.658, 5.232], [7.673, 7.13, 4.281], [7.736, 2.544, 2.768], [8.613, 9.716, 7.508]], "Zr": [[6.941, 0.235, 7.793], [0.555, 5.791, 4.72], [6.717, 2.045, 0.075], [4.981, 9.228, 9.707], [1.342, 2.578, 10.385], [0.871, 6.342, 1.227], [7.918, 7.8, 6.338], [2.523, 9.941, 1.102], [6.486, 4.0, 7.076], [5.94, 3.124, 3.668], [3.326, 6.206, 8.421], [8.565, 7.958, 9.964], [5.119, 9.518, 3.089], [3.985, 4.026, 1.225], [8.838, 8.25, 3.113], [10.119, 5.562, 7.884], [3.213, 3.857, 5.368], [9.212, 3.621, 1.97], [2.508, 0.305, 8.058]]}}, "run_times": ["melt and quench on the learned potential PET-MAD-S 1.6 (with VASP's single points, to correct its pressure), 6 runs (97 to 100 atoms): 2,886 to 7,172 s each on 4 vCPUs (AMD EPYC, Intel Xeon).", "r²SCAN+rVV10 relaxation in VASP, 6 runs (97 to 100 atoms): 201 to 781 s each on 16 vCPUs (AMD EPYC, Intel Xeon).", "r²SCAN response to a field in VASP, 4 runs (97 to 100 atoms): 798 to 1,561 s each on 16 vCPUs (AMD EPYC, Intel Xeon).", "r²SCAN+rVV10 force constants in VASP, 4 runs (97 to 100 atoms): 382 to 713 s each on 16 vCPUs (AMD EPYC, Intel Xeon).", "r²SCAN+rVV10 elastic constants in VASP, 6 runs (97 to 100 atoms): 683 to 1,065 s each on 16 vCPUs (AMD EPYC, Intel Xeon).", "HSE06 levels in VASP, 4 runs (97 to 100 atoms): 135 to 319 s each on 16 vCPUs (AMD EPYC, Intel Xeon).", "r²SCAN optical spectrum in VASP, 4 runs (97 to 100 atoms): 647 to 980 s each on 16 vCPUs (AMD EPYC)."]}